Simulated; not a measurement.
{"formula": "NbV2Pt", "space_group": "Ama2", "property": "relaxed structure and formation energy", "method": {"name": "r²SCAN", "program": "dft", "known_error": "On magnetic metals in our tests, it missed measured formation enthalpies by 0.08 eV per atom and volumes by 2% on average. Its competing phases and elements may have used any of our builds. Put on one zero, their energies agreed within 0.13 meV per atom in nine of ten, but about one magnetic run in fifty ended in another state."}, "notes": ["A learned potential took the relaxation's first steps, and DFT finished it. No distortion of lower symmetry was looked for, except any that an order of spins or orbitals brings, so the crystal may be unstable against one.", "The values with spin–orbit coupling rest on a further run, with no atom moved and the spins started along c. All the others leave it out.", "The hull is built from a list of measured and predicted phases of these elements, in the same method. Most of those were relaxed by a learned potential and then loosely by DFT, which in a few left the potential's cell as it was.", "In our tests the cohesive energies of 22 transition metals missed by 0.4 eV per atom on average, and a compound carries its elements' errors in proportion.", "The states at the Fermi level are averaged over about 0.1 eV.", "A label such as V1 counts that element's sites, in the structure's order.", "The formation energy is relative to bcc Nb, bcc V and fcc Pt.", "Our list of phases has no other structure of this formula, so none was compared.", "r²SCAN can give a metal moments that are too large, or that the real one lacks, and can choose the wrong order."], "structure": {"cell": {"a": 4.945, "b": 7.001, "c": 6.981}, "sites": [["Nb", "4b", 0.25, 0.1286, 0], ["V", "4a", 0, 0, 0.3812], ["V", "4b", 0.25, 0.3801, 0.2492], ["Pt", "4b", 0.25, 0.2468, 0.6257]], "relaxed_in": "r²SCAN", "before_relaxation": {"source": "a calculated one from the Open Quantum Materials Database", "space_group": "Ama2", "cell": {"a": 4.921, "b": 7.001, "c": 6.996}, "sites": [["Nb", "4b", 0.25, 0.1282, 0], ["V", "4a", 0, 0, 0.379], ["V", "4b", 0.25, 0.377, 0.2481], ["Pt", "4b", 0.25, 0.2436, 0.6248]]}}, "values": {"formation_energy_eV_per_atom": -0.455, "energy_above_hull_meV_per_atom": 25, "cohesive_energy_eV_per_atom": 5.82, "band_gap_eV": 0.0, "states_at_fermi_level_per_eV_per_atom": 0.97, "unenhanced_sommerfeld_coefficient_mJ_per_K2_per_mol_of_atoms": 2.3, "density_g_per_cm3": 10.71, "volume_Å3_per_atom": 15.11, "magnetic_order": "antiferromagnetic", "kind_of_order_is_decided_in_this_method": true, "net_moment_μB_per_formula_unit": 0.0, "formation_energy_with_spin_orbit_eV_per_atom": -0.464, "band_gap_with_spin_orbit_eV": 0.0, "states_at_fermi_level_with_spin_orbit_per_eV_per_atom": 0.97, "dimensions_of_bonding": 3, "is_polar": true, "nearest_neighbours_Å": {"Nb–V": 2.47, "V–V": 2.47, "V–Pt": 2.71}, "neighbours": {"Nb": "8 V (2 at 2.47 to 2.48 and 6 at 3.00 to 3.07 Å), 4 Pt (1 at 2.74, 2 at 2.76 and 1 at 2.81 Å) and 2 Nb at 3.06 Å", "V1": "6 V (2 at 2.47, 2 at 2.97 and 2 at 3.08 Å), 4 Pt (2 at 2.73 and 2 at 2.80 Å) and 4 Nb (2 at 3.00 and 2 at 3.07 Å)", "V2": "4 Nb (1 at 2.47, 1 at 2.48 and 2 at 3.03 Å), 4 Pt (1 at 2.71, 2 at 2.77 and 1 at 2.79 Å) and 6 V (2 at 2.97, 2 at 2.99 and 2 at 3.08 Å)", "Pt": "8 V at 2.71 to 2.80 Å and 4 Nb (1 at 2.74, 2 at 2.76 and 1 at 2.81 Å) [icosahedron]"}, "lowest_mixture_of_other_formulas": [{"formula": "V3Pt", "space_group": "Pm-3n", "share_of_atoms": 0.667, "formation_energy_eV_per_atom": -0.492, "structure_is_from": "the Materials Project"}, {"formula": "Nb3Pt", "space_group": "Pm-3n", "share_of_atoms": 0.333, "formation_energy_eV_per_atom": -0.457, "structure_is_from": "the Materials Project"}], "energy_above_that_mixture_meV_per_atom": 25}, "run_times": {"relaxation_and_ground_state": ["The learned potential PET-OMat, first guess at the structure, which DFT may not use (8 atoms): 6 s on 4 vCPUs (AMD EPYC).", "r²SCAN single point, 7 runs (8 atoms): from 21 s (250 k-points, light settings) to 68 s (250 k-points, spin-polarised, light settings) on 4 vCPUs (Intel Xeon), summing to 4.7 min.", "r²SCAN single point, 6 runs (spin-polarised): from 21 s (8 atoms, 700 k-points) to 55 s (16 atoms, 5×5×5 k-mesh, light settings) on 16 vCPUs, summing to 3.0 min.", "r²SCAN relaxation, 3 runs (8 atoms, 320 k-points, spin-polarised): from 21 s to 61 s (both of those: 5 steps) on 16 vCPUs, summing to 1.9 min.", "r²SCAN single point, 3 runs (16 atoms, 128 k-points, spin-polarised, light settings): 29 s to 7.0 min each on 16 vCPUs, summing to 8.0 min.", "r²SCAN single point with band energies (8 atoms, 700 k-points, bands at 497 k-points, spin-polarised): 28 s on 16 vCPUs (AMD EPYC).", "r²SCAN single point with density of states (8 atoms, 216 k-points, 1,728-point k-mesh for the density of states, spin-polarised): 46 s on 16 vCPUs (Intel Xeon).", "r²SCAN+SOC single point with density of states (8 atoms, 216 k-points, 1,728-point k-mesh for the density of states): 38 s on 16 vCPUs (AMD EPYC).", "Together these used 4.3 vCPU-hours."]}}